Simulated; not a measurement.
{"guest": "Si", "face": "Mo(110)", "about": "Si on the face and between the atoms under it. That bears on whether it gathers at the face of a growing film of Mo, or is buried in it. The face was cut from the crystal with a = 3.15 Å.", "coverage": "1 Si atom in the cell, or 1.8 on each nm²", "method": "Plane-wave PAW DFT in VASP 6.6.1, with its usual datasets at 450 eV. rev-vdW-DF2 made the structures, from the proposals of the learned potential PET-MAD. RPBE, BEEF-vdW and r²SCAN+rVV10 are single points on those, with all lengths scaled to each one's own lattice. The face is an ideal one, in a small cell with no other defect, and energies are electronic unless they say otherwise. The slab is Mo48, 11.1 Å thick with its lowest 16 atoms held, in a cell of 0.56 nm² by 24.6 Å. Its k-mesh is 3×3 for structures and 5×5 for energies, which are extrapolated from a Gaussian smearing of 0.2 eV, and have a dipole correction. The slab's runs have no spin, and each state was tested for a magnet from one start in rev-vdW-DF2. Against rev-vdW-DF2's, lengths are +0.9% in RPBE, +0.6% in BEEF-vdW, +0.0% in r²SCAN+rVV10. A depth is measured from the surface that a ball of radius 4 Å traces as it rolls over the film's nuclei. An atom is on the face where that is negative, shallow down to 2.15 Å, and deep from there to 4.3 Å.", "search": "PET-MAD relaxed 48 starts of the atom, on the face and under it, and found 4 minima that leave the other atoms on their sites. DFT relaxed the lowest few of each zone, and also started in up to three shallow holes where PET-MAD has no minimum. A zone's state is the lowest that ended there. Any structure in which whole planes of the film had slid was set aside, even if lower, since these values are for the unfaulted film. PET-MAD then tried 18 bands between near minima, and 48 pushes of the atom. A top is the highest saddle that DFT converged on the lowest route that was found between two states, and was followed down on both sides. A route may begin at any site on the face whose depth is less than −0.8 Å, since moves along the face are taken to be easier. A lower state or route may exist, and a hop this near the face needn't have the bulk's barrier. Last, as a test, each buried state with a film atom over 0.6 Å off its clean site was shaken at random, by about 0.08 Å an atom, and relaxed again. One such shake can miss an unstable state.", "known_errors": ["Our check against measurements, mostly quoted ones, had only lone atoms in pure metals, with no halogen and only two on a lattice site. It added the interstitials' zero-point energies. For the deepest H's energy against the enthalpy of solution in the bulk, in 14 cases (H), rev-vdW-DF2 was off by a mean 0.11 eV (24% of their mean size), and by 21% in the changes between them, which met our mark. The first figure is 42% in RPBE, 52% in BEEF-vdW and 23% in r²SCAN+rVV10. For the face's state against the deepest, beside the enthalpy of segregation, in 15 cases (C, S, Si and H), rev-vdW-DF2 was off by a mean 0.29 eV (23% of their mean size), and by 56% in the changes between them, which missed our mark. The first figure is 25% in RPBE, 25% in BEEF-vdW and 30% in r²SCAN+rVV10. Those on a lattice site were off by 0.70 eV (50%) and 0.75 eV (79%), against measurements that we had marked beforehand as weak.", "For the barriers against measured ones, most of which are of diffusion in the bulk and were set beside the inner hop's, in 15 cases (C, H, N and O), rev-vdW-DF2 was off by a mean 0.24 eV (18% of their mean size), and by 34% in the changes between them, which missed our mark. The first figure is 17% in RPBE, 19% in BEEF-vdW and 19% in r²SCAN+rVV10.", "In random samples, the differences between a case's states and tops moved by a mean 0.01 eV (1% of their mean size) and at most 0.10 eV, in 174 cases, with two more k-points each way in rev-vdW-DF2. Lone atoms' formation energies then moved by a mean 0.01 eV (1% of their mean size) and at most 0.14 eV, in 171 cases. The Bader charges' grid wasn't tested.", "Our DFT code, a second code with its own datasets, differed on the energies between states and tops by a mean 0.02 eV (1% of their mean size) and at most 0.14 eV, in 122 cases, and in r²SCAN+rVV10 by a mean 0.02 eV (1% of their mean size) and at most 0.15 eV, in 122 cases. It didn't repeat the formation energies.", "On lattice sites, a larger slab moved those differences in rev-vdW-DF2 by a mean 0.11 eV (13% of their mean size) and at most 0.53 eV, in 18 cases, and the formation energies by a mean 0.09 eV (5% of their mean size) and at most 0.59 eV, in 20 cases.", "Between the atoms, a larger slab moved those differences in rev-vdW-DF2 by a mean 0.08 eV (4% of their mean size) and at most 0.37 eV, in 9 cases, and the formation energies by a mean 0.05 eV (4% of their mean size) and at most 0.20 eV, in 9 cases.", "With three times the starts, on the same potential, 1 of 119 states and 1 of 15 tops were new or over 0.05 eV lower."], "states": {"on the face": {"formation_energy_eV": {"from": "solid Si", "rev-vdW-DF2": -0.91, "RPBE": -0.87, "BEEF-vdW": -0.86, "r²SCAN+rVV10": -0.97, "range": "0.11 eV, 12% of their mean size", "signs": "agree"}, "in_rev-vdW-DF2": {"depth_Å": -2.15, "height_over_the_clean_face's_outermost_atoms_Å": 1.81, "nearest_neighbours_Å": {"Mo": [2.44, 2.44, 2.78, 2.79]}, "bader_charge_e": -0.25, "largest_move_of_a_film_atom_Å": 0.1, "strain_energy_of_the_film_without_its_guests_on_the_structures_mesh_eV": 0.12, "wavenumbers_cm-1": "130 257 322", "it_and_its_neighbours_Å": "Si 0.00 0.00 1.81; Mo -1.34 0.95 0.00; Mo 1.34 -0.95 0.00; Mo 1.27 1.79 0.09; Mo -1.27 -1.79 0.09"}}, "shallow": "No minimum was found that leaves the other atoms on their sites. DFT's starts there ended 3 with one of the film's atoms moved by over 1.5 Å. The lowest structure at that depth, with one of the film's atoms moved by over 1.5 Å, lies +1.13 eV from the state on the face, in rev-vdW-DF2 on the structures' mesh.", "deep": {"formation_energy_eV": {"from": "solid Si", "rev-vdW-DF2": 5.66, "RPBE": 5.39, "BEEF-vdW": 5.43, "r²SCAN+rVV10": 5.81, "range": "0.42 eV, 8% of their mean size", "signs": "agree"}, "energy_over_that_on_the_face_eV": {"rev-vdW-DF2": 6.57, "RPBE": 6.26, "BEEF-vdW": 6.29, "r²SCAN+rVV10": 6.78, "range": "0.52 eV, 8% of their mean size", "signs": "agree"}, "in_rev-vdW-DF2": {"depth_Å": 4.09, "height_over_the_clean_face's_outermost_atoms_Å": -4.23, "nearest_neighbours_Å": {"Mo": [2.17, 2.17, 2.33, 2.33, 2.37, 2.4]}, "bader_charge_e": 0.1, "largest_move_of_a_film_atom_Å": 0.6, "strain_energy_of_the_film_without_its_guests_on_the_structures_mesh_eV": 4.36, "wavenumbers_cm-1": "364 436 621", "it_and_its_neighbours_Å": "Si 0.00 0.00 -4.23; Mo 1.77 -1.25 -4.30; Mo -1.77 1.25 -4.30; Mo 1.34 1.90 -4.28; Mo -1.34 -1.90 -4.28; Mo 0.00 0.00 -1.85; Mo 0.00 0.00 -6.63"}}}, "barriers": {"rates": "By transition-state theory for one atom, at kT/h over the highest in free energy of the top and the two states, with no tunnelling or count of equivalent paths. Only that atom vibrates, harmonically and as in rev-vdW-DF2, with modes under 50 cm⁻¹ raised to that. At a top it has the two modes across its own motion.", "°C": [200, 300, 400], "from the face to the deep state": {"route": "PET-MAD's route has 3 saddles, of which DFT tried the highest 1.", "inward": {"barrier_eV": {"rev-vdW-DF2": 6.61, "RPBE": 6.31, "BEEF-vdW": 6.34, "r²SCAN+rVV10": 6.85, "range": "0.54 eV, 8% of their mean size"}, "rev-vdW-DF2_zero_point_change_to_the_top_eV": 0.02, "rev-vdW-DF2_prefactor_at_300_°C_per_s": "1.7e+12", "log10_rate_constant_per_s": {"rev-vdW-DF2": [-58.4, -46.1, -37.4], "RPBE": [-55.1, -43.4, -35.1], "BEEF-vdW": [-55.5, -43.7, -35.4], "r²SCAN+rVV10": [-61.0, -48.2, -39.2], "range": [5.9, 4.8, 4.1]}}, "outward": {"no_single_barrier_or_rate": "On PET-MAD the route passes a minimum 4.7 eV under this state, at a depth of 1.9 Å, from which it has to climb 2.5 eV. If it is that deep, it would hold the atom, and the top's height wouldn't give the time that this way takes.", "top_over_this_state_eV": {"rev-vdW-DF2": 0.04, "RPBE": 0.04, "BEEF-vdW": 0.05, "r²SCAN+rVV10": 0.07, "range": "0.03 eV, of values near zero"}}, "top_in_rev-vdW-DF2": {"depth_Å": 3.89, "height_over_the_clean_face's_outermost_atoms_Å": -4.0, "nearest_neighbours_Å": {"Mo": [2.16, 2.2, 2.32, 2.34, 2.34, 2.55]}, "bader_charge_e": 0.12, "largest_move_of_a_film_atom_Å": 0.63, "strain_energy_of_the_film_without_its_guests_on_the_structures_mesh_eV": 4.52, "wavenumbers_cm-1": "413 596", "it_and_its_neighbours_Å": "Si 0.00 0.00 -4.00; Mo -1.73 1.21 -4.45; Mo 1.77 -1.27 -4.31; Mo 0.19 -0.15 -1.69; Mo 1.45 1.81 -4.30; Mo -1.22 -1.98 -4.30; Mo 0.07 -0.06 -6.55"}, "minima_on_its_two_sides_in_rev-vdW-DF2": {"outer": {"is": "with one of the film's atoms moved by over 1.5 Å", "depth_Å": 1.98, "eV_against_the_top_on_the_structures_mesh": -4.84}, "inner": {"is": "deep", "depth_Å": 4.09, "eV_against_the_top_on_the_structures_mesh": -0.05}}}}, "doubts": ["Some of these results are doubtful; see the notes after them."], "notes_on_the_results": {"doubts": ["The deep state isn't the lowest that was found. A structure with whole planes of the film slid sideways lies 3.48 eV lower, in rev-vdW-DF2 on the structures' mesh, and such structures weren't sought for themselves."]}, "run_times": ["rev-vdW-DF2 single points on a crystal at several volumes in VASP, 2 runs (1 to 2 atoms): 353 to 395 s each on 16 vCPUs (AMD EPYC).", "RPBE single points on a crystal at several volumes in VASP, 2 runs (1 to 2 atoms): 23 to 25 s each on 16 vCPUs (AMD EPYC).", "BEEF-vdW single points on a crystal at several volumes in VASP, 2 runs (1 to 2 atoms): 395 to 420 s each on 16 vCPUs (AMD EPYC).", "r²SCAN+rVV10 single points on a crystal at several volumes in VASP, 2 runs (1 to 2 atoms): 94 to 367 s each on 16 vCPUs (AMD EPYC).", "a search with the learned potential PET-MAD, 5 runs (48 to 49 atoms): 31 to 1,624 s each on 16 vCPUs (AMD EPYC, Intel Xeon).", "rev-vdW-DF2 relaxation of a slab in VASP, with the learned potential PET-MAD choosing the steps, 10 runs (48 to 49 atoms): 823 to 3,410 s each on 16 vCPUs (AMD EPYC, Intel Xeon).", "rev-vdW-DF2 single point on a slab in VASP, with Bader's charges by critic2, 5 runs (48 to 49 atoms): 803 to 1,188 s each on 16 vCPUs (AMD EPYC, Intel Xeon).", "RPBE, BEEF-vdW and r²SCAN+rVV10 single points on a slab in VASP, 4 runs (48 to 49 atoms): 2,646 to 4,160 s each on 16 vCPUs (AMD EPYC, Intel Xeon).", "rev-vdW-DF2 test for spin in VASP (48 atoms): 1,898 s on 16 vCPUs (AMD EPYC).", "rev-vdW-DF2 test for spin, force constants of a guest, and single point without it in VASP, 3 runs (49 atoms): 1,923 to 9,610 s each on 16 vCPUs (AMD EPYC).", "rev-vdW-DF2 search for a saddle in VASP, with the learned potential PET-MAD choosing the steps (49 atoms): 1,373 s on 16 vCPUs (AMD EPYC).", "rev-vdW-DF2 relaxations from a saddle's two sides in VASP, with the learned potential PET-MAD choosing the steps (49 atoms): 3,508 s on 16 vCPUs (AMD EPYC)."]}